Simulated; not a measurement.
{"formula": "MgCoSi2O6", "space_group": "C2/c", "property": "refractive index and optical absorption", "method": {"name": "r²SCAN+U by independent particles, moved to HSE06's gap, without excitons, local fields, phonons or spin–orbit coupling", "program": "dft", "known_error": "We have no test on magnets, and in our tests on 54 other crystals with direct gaps over 1.2 eV, it missed the refractive index measured below the gap by 3% on average."}, "notes": ["In a magnet one shift for all transitions is crude, and those within an ion's own shell, which colour many such crystals, are missing.", "The onsets share the error of HSE06's gap. In our tests on 44 magnetic insulators of 3d metals, HSE06 missed the measured gap, mostly an edge of absorption, by 0.7 eV on average, and was usually too wide.", "The remaining notes are on the crystal's structure and ground state.", "In our tests on oxides, the gap in r²SCAN with a U missed measured ones by 0.5 eV on average, and was about as often too wide as too narrow.", "r²SCAN+U can choose the wrong magnetic order, or give one to a crystal that really has none."], "values": {"refractive_index_at_long_wavelengths": 1.68, "electronic_permittivity": 2.81, "refractive_index_at_589_nm": 1.69, "refractive_index_at_589_nm_by_polarisation": {"at 29° from c": 1.69, "along b": 1.7, "at 51° from a": 1.7}, "birefringence_at_long_wavelengths": 0.011, "birefringence_at_589_nm": 0.01, "abbe_number": 61, "onset_of_direct_absorption_at_1_per_μm_eV": 4.68, "onset_above_band_gap_eV": 0.14, "onset_of_direct_absorption_at_10_per_μm_eV": 6.99, "direct_absorption_at_589_nm_per_μm": 0, "efficiency_of_an_ideal_solar_cell_0.5_μm_thick_by_direct_absorption_percent": 0.0}, "structure": {"cell": {"a": 10.072, "b": 8.788, "c": 5.342, "beta": 112.36}, "sites": [["Mg", "4e", 0, 0.2407, 0.25], ["Co", "4e", 0, 0.5964, 0.25], ["Si", "8f", 0.2068, 0.0896, 0.7038], ["O", "8f", 0.1197, 0.405, 0.1674], ["O", "8f", 0.1215, 0.2466, 0.6524], ["O", "8f", 0.1514, 0.026, 0.3869]], "relaxed_in": "r²SCAN+U (U = 2.3 eV on Co)", "starting_structure": "a calculated one from the Alexandria database"}, "ground_state": {"method": "r²SCAN+U", "program": "dft", "energy_above_hull_meV_per_atom": 25, "magnetic_order": "antiferromagnetic"}, "notes_on_the_results": {"notes": ["Every transition is moved up by 0.89 eV, which makes the least direct gap 4.53 eV, as in HSE06. That is also its band gap.", "The transition across r²SCAN+U's least direct gap is forbidden or nearly so: its Kane energy 2|p|²/m is under 0.01 eV. The first transition at that point whose mean Kane energy is 1 eV or more lies 2.67 eV higher.", "Some polarisation reaches 1 per μm at 4.58 eV, and each has done so by 5.17 eV. But they don't all reach it at once until 5.89 eV.", "The remaining notes are on the crystal's structure and ground state.", "The crystal lies 25 meV per atom above another structure of this formula, one from the Materials Project in space group Pbca."]}, "run_times": {"this_property": ["HSE06 single point with band energies (40 atoms, 16 k-points, bands at 4 k-points, spin-polarised): 3.5 min on 16 vCPUs (Intel Xeon).", "r²SCAN+U single point with independent-particle optics (40 atoms, 112 k-points, 265 bands, k·p interpolation between the k-points, spin-polarised): 3.6 min on 16 vCPUs (Intel Xeon).", "r²SCAN+U single point with independent-particle optics (40 atoms, 112 k-points, 1 k-point for the optics, 83 empty bands, spin-polarised): 45 s on 16 vCPUs (AMD EPYC).", "Together these used 2.1 vCPU-hours."]}}